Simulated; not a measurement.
{"formula": "Ti3Ga2Sn", "space_group": "Cmmm", "property": "Bader charges", "method": {"name": "r²SCAN, with Bader's analysis of the density", "program": "our DFT code", "known_error": "In our tests on over 100 crystals, our DFT code's and VASP's mean charges of an element differed by 0.01 e in the median, and by about 0.3 e at most, in perchlorates, where our DFT code's match a calculation with all the electrons."}, "notes": ["A Bader charge is not an oxidation state: in a salt it's usually smaller, and in an alloy it also counts how the atoms share the space.", "Our own script averages the atoms' charges, and gives any maximum of the density on a bond between two like atoms of a non-metal or metalloid to those atoms.", "Electrons between the atoms, as in an electride, count as an atom's unless the density has a maximum there.", "The values leave out spin–orbit coupling."], "caution": "The crystal's structure or ground state is in some doubt; see the notes after the results.", "structure": {"cell": {"a": 4.05, "b": 12.119, "c": 4.086}, "sites": [["Ti", "2a", 0, 0, 0], ["Ti", "4i", 0, 0.3297, 0], ["Ga", "4j", 0, 0.173, 0.5], ["Sn", "2c", 0.5, 0, 0.5]], "relaxed_in": "r²SCAN", "starting_structure": "a calculated one from the Alexandria database"}, "values": {"mean_charges_e": {"Ti": 0.91, "Ga": -0.85, "Sn": -1.02}, "mean_basin_volumes_Å3": {"Ti": 12.5, "Ga": 19.2, "Sn": 24.2}}, "ground_state": {"method": "r²SCAN", "program": "our DFT code", "energy_above_hull_meV_per_atom": 80, "magnetic_order": "antiferromagnetic", "kind_of_order_is_decided_in_this_method": false}, "notes_on_the_results": {"notes": ["The remaining notes are on the crystal's structure and ground state.", "The magnetic order is undecided, since the lowest states are too close to rank with confidence. Only some starts reach its moments, and DFT often gives such a metal moments that the real one lacks, so this one's may not be real."]}, "run_times": {"this_property": ["Our DFT code, r²SCAN single point with Bader charges (12 atoms, 432 k-points, spin-polarised): 52 s on 16 vCPUs (Intel Xeon)."]}}